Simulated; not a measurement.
{"formula": "Y3TaO7", "space_group": "C222_1", "property": "point defect", "of": {"defect": "Mg on Y's site", "site": ["Y", "8c", 0.2328, 0.2675, 0.2579]}, "method": {"name": "r²SCAN supercell at one k-point, searched from several starting structures in PBEsol, corrected for its size, and set against HSE06's band edges", "program": "VASP 6.6.1, with our DFT code for the band edges and the permittivity, and pydefect 0.10.1 for the correction", "known_error": "Twenty-four acceptors' levels were 0.26 eV from measured ones on average, and mostly too deep; formation energies were 0.5 eV off for Schottky and Frenkel pairs, nearly all in halides, and a like calculation of neutral oxygen vacancies was 0.8 eV off."}, "notes": ["The remaining notes are on the crystal's structure and ground state.", "In a wide-gap oxide of Ti, V, Nb, Ta, Mo or W, the gap in r²SCAN is typically 0 to 15% below the measured edge of absorption, by our tests."], "caution": "Some of these results are doubtful; see the notes after them.", "structure": {"cell": {"a": 7.505, "b": 10.491, "c": 7.432}, "sites": [["Y", "4a", -0.0324, 0, 0], ["Y", "8c", 0.2328, 0.2675, 0.2579], ["Ta", "4a", 0.4982, 0, 0], ["O", "4b", 0, 0.1396, 0.25], ["O", "4b", 0, 0.433, 0.25], ["O", "4b", 0, 0.8712, 0.25], ["O", "8c", 0.1804, 0.3717, 0.5425], ["O", "8c", 0.2046, 0.3772, 0.9755]], "relaxed_in": "r²SCAN", "starting_structure": "a measured one from the Crystallography Open Database"}, "values": {"host_band_gap_eV": 5.15, "stable_charges": [3, 2, 1, -1], "further_charges_may_be_stable": true, "transition_levels": [{"charges": "+3/+2", "above_valence_band_eV": 0.55, "below_conduction_band_eV": 4.59}, {"charges": "+2/+1", "above_valence_band_eV": 0.99, "below_conduction_band_eV": 4.15}, {"charges": "+1/-1", "above_valence_band_eV": 1.06, "below_conduction_band_eV": 4.09}], "formation_energy_with_fermi_level_at_valence_band_top_eV": {"+3": -0.63, "+2": -0.08, "+1": 0.91, "-1": 3.03}, "formation_energy_with_fermi_level_in_mid_gap_eV": 0.46, "growth_for_these_energies": {"favours_the_defect": "most", "chemical_potentials_from_elements_at_0_K_eV": {"Mg": -4.85, "Y": -8.1}, "in_equilibrium_with": ["O₂ gas at 1000 K and 1 bar", "solid YTaO₄ from the Materials Project", "solid MgO from the Materials Project"]}, "unpaired_electrons": {"+3": 0, "+2": 1, "+1": 0, "-1": 0}}, "ground_state": {"method": "r²SCAN", "program": "our DFT code", "energy_above_hull_meV_per_atom": 0, "magnetic_order": "none"}, "notes_on_the_results": {"notes": ["Charges from +3 to −1 were calculated, in a supercell of 66 atoms whose images lie 9.8 Å apart. There, at one mean-value k-point, away from Γ, VASP relaxed 15 defect structures with PBEsol, and then, with r²SCAN, the best at each charge that the defect held. A relaxation stops, often at its first step in the second functional, once it is predicted to gain under 4 meV more in the first or 8 meV in the second, and that gain is counted. One that runs out of steps may have up to 50 meV left. The size correction (after Kumagai and Oba) uses a static permittivity of 22 to 24 by axis. Of two sites it is on the one that is lowest at a charge of −1, by 0.48 eV in PBEsol. Its other charges were started only there, and on another site its levels may differ.", "Aligned by the mean electrostatic potential, HSE06's valence-band top lies 0.73 eV below r²SCAN's, and its conduction-band bottom 0.34 eV above r²SCAN's, whose gap is 4.08 eV with the supercell's settings. These values leave out spin–orbit coupling, which narrows the ground state's gap by 0.07 eV. Unless it is said below, a deep level stays put while those edges move, so its depth changes by that edge's shift.", "The level (+1/−1) takes more than one electron at once, but there the charge 0 lies 0.06 eV higher with its hole self-trapped (and its self-interaction taken out), so near that a negative U isn't shown.", "At a charge of −1, it has 4 O at 2.01 to 2.14 Å, where Y had 7 O at 2.20 to 2.46 Å (of which 3 O are now 2.62 to 2.92 Å away), and lies 0.3 Å off the site. At a charge of +1, it has 5 O at 1.99 to 2.15 Å, where Y had 7 O at 2.20 to 2.46 Å (of which 2 O are now 2.79 Å away), and lies 0.4 Å off the site, and one O atom has moved 0.8 Å off its site. At a charge of +2, with one unpaired electron and 81% of the atoms' spin on two O, it has 6 O at 1.96 to 2.48 Å, where Y had 7 O at 2.20 to 2.46 Å (of which 1 O is now 2.95 Å away), and lies 0.6 Å off the site, and 2 O atoms have moved 0.8 to 0.9 Å off their sites. At a charge of +3, it has 6 O at 1.95 to 2.58 Å, where Y had 7 O at 2.20 to 2.46 Å (of which 1 O is now 2.97 Å away), and lies 0.6 Å off the site, and one O atom has moved 1.4 Å off its site.", "The following capture's numbers are only for information, and aren't settled, since one of its two states is never stable. At a charge of 0 the defect can capture an electron from the conduction-band bottom, which frees 4.15 eV. The atoms then move, by 3.7 amu^½ Å in mass-weighted distance, and give 1.43 eV to phonons, so the emission peaks at 2.72 eV. Of that relaxation, 0.39 eV is the correction for the cell's size, mostly for the ions' polarisation beyond it. The motion and its forces are only those within the cell. By the forces that set off that motion, the phonons' mean energy is 55 meV, and so the Huang–Rhys factor is 26. That makes the band 0.66 eV wide at half its height in the cold, and 0.74 eV at 300 K. The two states' parabolas cross 1.3 eV up, which is the classical barrier to capture without light. Any error in HSE06's gap passes into these energies. This capture is at the level (0/−1), 1.00 eV above the valence-band top and 4.15 eV below the conduction-band bottom. That isn't among the levels above, since the state at a charge of 0 misses being stable by 0.06 eV where it comes nearest. In that state the hole traps itself. 59% of its orbital is on one O, with 18% on another O and 9% on one Y nearby. The first O's bond to Mg, of 2.07 Å, hardly changes, and its 3 bonds to Y, of 2.18 to 2.40 Å, lengthen by between 0.08 and 0.41 Å. The O moves 0.26 Å relative to those neighbours.", "With the Fermi level at the valence-band top, the formation energy is 2.03 eV at a charge of 0. By these runs that charge is never stable.", "O₂ is taken as no richer than at 1000 K and 1 bar, and all else is at 0 K. With the Fermi level less than 0.21 eV above the valence-band top, or less than 2.12 eV below the conduction-band bottom, its energy is below zero, so it would form until it had pushed the Fermi level back.", "The level (+3/+2) lies inside r²SCAN's own valence band, and would leave the gap if it moved with that edge to HSE06's. By this method, the last hole at a charge of +3 is bound hardly more deeply, if at all, than one that traps itself in the perfect crystal, which gains 0.67 eV with its self-interaction avoided. So it may belong or pass to the host, and that charge may not be stable. This Mg has no valence electron left to give once the defect's charge is −1, so at +1 and +3 the further holes are on the host's atoms, some of which may have formed a new bond. Only the nearest neighbours are listed, so longer bonds may be left out. In such a compound of Ta, HSE06's gap may be too wide as well as too narrow, and the levels' depths err with it. The edges' error also passes into the formation energies of charged states, and of those with a shallow or localised carrier.", "Another form of this crystal is 1 meV per atom lower, so this one may be unstable to a distortion that this supercell can't hold."]}, "run_times": {"this_property": ["Our DFT code, r²SCAN single point (22 atoms, 36 k-points): 15 s on 4 vCPUs (AMD EPYC).", "Our DFT code, HSE06 single point with band energies (22 atoms, 3×3×3 k-mesh, bands at 4 k-points): 82 s on 16 vCPUs (AMD EPYC).", "Our DFT code, r²SCAN single point with band energies (22 atoms, 64 k-points, bands at 4 k-points): 20 s on 4 vCPUs (AMD EPYC).", "Our DFT code, r²SCAN DFPT Γ-point phonons, permittivity and Born charges with their ground state (22 atoms, 36 k-points, further k-points of its own for the field's response): 81 s on 16 vCPUs (AMD EPYC).", "pydefect, finite-size charge corrections, 26 runs: 2 to 4 s each on 4 vCPUs (AMD EPYC), summing to 78 s.", "Its runs, timed or not, include those on the perfect crystal, and any on an element, but not those behind its hull of competing phases."]}}